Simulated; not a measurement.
{"formula": "Ba2Sc2O5", "space_group": "P4/mmm", "property": "band gap under pressure", "method": {"name": "r²SCAN, from cells of slightly less and more volume with the shape and atoms relaxed, at 0 K", "program": "dft", "known_error": "In our tests of r²SCAN on nine mostly stiff crystals without moments, the gap's dE/d ln V was on average 1.0 eV from the measured one and its dE/dP 7 meV per GPa, though a soft crystal's error per GPa can be many times that."}, "notes": ["The remaining notes are on the crystal's structure and ground state.", "The gap in r²SCAN is typically 20 to 30% too narrow, by our tests."], "caution": "The crystal's structure or ground state is in some doubt; see the notes after the results.", "values": {"gap_slope_with_pressure_meV_per_GPa": 9.5, "gap_slope_with_log_volume_eV": -1.09, "least_direct_gap_slope_with_log_volume_eV": -1.09, "hydrostatic_bulk_modulus_GPa": 115}, "structure": {"cell": {"a": 4.143, "c": 8.227}, "sites": [["Ba", "1a", 0, 0, 0], ["Ba", "1b", 0, 0, 0.5], ["Sc", "2h", 0.5, 0.5, 0.2389], ["O", "1c", 0.5, 0.5, 0], ["O", "4i", 0, 0.5, 0.2791]], "relaxed_in": "r²SCAN", "starting_structure": "a calculated one from the Alexandria database"}, "ground_state": {"method": "r²SCAN", "program": "dft", "energy_above_hull_meV_per_atom": 48, "band_gap_eV": 1.92, "magnetic_order": "none"}, "notes_on_the_results": {"notes": ["With 2% less and more volume (steps of 0.02 in ln V), and the shape and atoms relaxed, the pressure changes by +2.39 and −2.19 GPa, which is a bulk modulus of 115 GPa. Each 1% of volume changes a by 0.26% and c by 0.48%.", "The r²SCAN gap changes by +21 meV when squeezed and by −23 meV when stretched, so dE/d ln V is −1.09 eV and dE/dP is 9.5 meV per GPa.", "The gap stays direct, so the least direct gap has nearly the same slope.", "The remaining notes are on the crystal's structure and ground state.", "Another structure of this formula, one from the Materials Project in space group Pbam, lies 29 meV per atom below the crystal."]}, "run_times": {"this_property": ["r²SCAN relaxation in a fixed cell, 5 runs (9 atoms, 294 k-points): from 17 s (2 steps) to 24 s (4 steps) on 4 vCPUs (AMD EPYC), summing to 1.7 min.", "r²SCAN single point with band energies, 3 runs (9 atoms, 64 k-points, bands at 25 k-points): 10 to 11 s each on 4 vCPUs (AMD EPYC), summing to 32 s.", "Together these used 9.1 vCPU-minutes."]}}